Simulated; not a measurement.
{"material": "amorphous Zr₀.₆Ti₀.₄O₂ on monolayer MoS₂", "family": "amorphous insulators on monolayer channels", "design": {"channel": "MoS2", "host": "Zr", "guest": "Ti", "share": 0.4, "nitrogen": 0}, "what": "one periodic stack of amorphous Zr₀.₆Ti₀.₄O₂ and monolayer MoS₂, with two interfaces", "formula": "Mo12Ti15Zr22H8O78S24", "method": "A stack is periodic, with one perfect trigonal prismatic sheet of 12 formula units between the two faces of a film of the insulator. The film was melted and quenched alone by the learned potential PET-MAD, with every mass set to 25 u, and four hydrogens on each face, which extra anions balance (two H₂O in an oxide). Restraints kept it within 21 Å, the anions apart, and each hydrogen on an anion near its face. That potential, with D3's dispersion, laid the sheet on the film and set the stack's height. Then r²SCAN+rVV10 relaxed its atoms for up to about eight steps at Γ, and r²SCAN at one other k-point lined up the sheet and the film's middle by the potentials at their atoms. The insulator's edges are medians over 6 cells of the glass alone, which PET-MAD quenched and r²SCAN relaxed. They are from PBE0 with 1/ε∞ of exact exchange, in one snapshot of PET-MAD's zero-point and 300 K vibrations. The sheet is cut from the 2H crystal, as r²SCAN+rVV10 relaxes that. Its edges are the free sheet's in HSE06, each moved as spin–orbit coupling moves r²SCAN's. The code is our DFT code, but for the crystal, the spin–orbit shifts and the glass's ε∞, which are VASP's.", "check_against_measurements": {"summary": "This method failed its check, against 20 barriers for holes by photoemission on MoS₂ and WS₂ of one or more layers. A change of insulator was 1.31 eV off (root mean square), where 0.5 was allowed and predicting no change gives 1.28. The values were 1.0 eV off, and the worst, one each of TiO₂ and ZnO, 2.5 eV. Three changes of channel on silica were 0.95 eV off, against 0.57. Six conduction edges by internal photoemission were from 0.4 eV too low to 1.4 eV too high. These figures are from before hydrogen was tethered to the anions in the melt. The channel's gap, which the barrier for electrons subtracts, is unchecked, as are the density, the permittivity and the bonds.", "properties": {}}, "caveats": ["The barriers rest on the dipoles of the film's faces, which the potential and the assumed amount of hydrogen set, and the standard errors leave that out. The potential feels no long-range field, and nothing keeps a film unpolarised. So a stack's barriers are for the film's middle, between faces whose own can differ by 2 eV. An insulator that is grown on a sheet may meet it quite differently, and its screening of the sheet's gap isn't included.", "A stack has a gap if r²SCAN gives it over 0.3 eV at its one k-point. The others are averaged in, and the mean is unsound if they are the majority.", "By our own rule, a cell is partly crystallised if its cations' strongest Bragg peak is over half a perfect crystal's. Glassy ones have 0.15 to 0.4 of it, and some lie between.", "The hybrid's gaps of these glasses can miss those of real films by about 2 eV either way. Silica's is 9.9 eV against a measured 8.9 (Afanas'ev and Stesmans, 2000).", "The quick quench leaves defects in some films, such as molecules of water, or silicon with under four anions."], "against_photoemission": "This very pair wasn't compared. In the check's ZrO₂ on monolayer MoS₂, the barrier for holes is 1.51 eV below one group's measured value. In the check's ZrO₂ on multilayer MoS₂, the barrier for holes is 0.23 eV above one group's measured value. Those two groups' measurements conflict by about 1.7 eV, once the calculated change with thickness is allowed for. This design may miss by another amount.", "this_stack": {"electron_barrier_ev": 0.92, "hole_barrier_ev": 1.985, "r2scan_gap_at_one_k_point_ev": 2.004}, "mean_of_all_stacks": {"electron_barrier_ev": 1.187, "hole_barrier_ev": 1.716, "percent_with_a_gap": 100.0}, "partly_crystallised": false, "strongest_bragg_peak_of_the_cations": 0.358, "closest_pair_across_without_hydrogen": {"atoms": "S–O", "angstrom": 2.98}, "hydrogens_on_no_anion": 0, "oxygens_with_two_or_more_hydrogens": 0, "quench_ps": 14.4, "structure_from_learned_potential": {"lattice_angstrom": [[11.0, 0.0, 0.0], [-5.5, 9.526, 0.0], [0.0, 0.0, 23.613]], "sites_fractional": [["Mo", 0.1811, 0.6623, 0.0584], ["S", 0.8481, 0.3298, 0.9915], ["S", 0.8462, 0.3266, 0.1228], ["Mo", 0.3475, 0.9943, 0.0568], ["S", 0.0142, 0.6605, 0.9924], ["S", 0.0131, 0.6616, 0.1239], ["Mo", 0.1807, 0.1604, 0.057], ["S", 0.848, 0.8259, 0.9908], ["S", 0.8467, 0.8286, 0.1224], ["Mo", 0.3487, 0.4942, 0.0582], ["S", 0.0157, 0.162, 0.9906], ["S", 0.0119, 0.1579, 0.1217], ["Mo", 0.5142, 0.8276, 0.0562], ["S", 0.1813, 0.4958, 0.994], ["S", 0.1803, 0.4935, 0.1239], ["Mo", 0.5148, 0.3275, 0.0573], ["S", 0.1807, 0.9939, 0.9911], ["S", 0.1814, 0.9948, 0.123], ["Mo", 0.6809, 0.6607, 0.0569], ["S", 0.3487, 0.328, 0.9919], ["S", 0.3475, 0.3265, 0.1235], ["Mo", 0.8474, 0.9934, 0.0554], ["S", 0.5135, 0.6603, 0.9911], ["S", 0.5157, 0.663, 0.1229], ["Mo", 0.6802, 0.1602, 0.0561], ["S", 0.346, 0.8267, 0.9913], ["S", 0.3496, 0.8299, 0.123], ["Mo", 0.8464, 0.4944, 0.0578], ["S", 0.5133, 0.1611, 0.9908], ["S", 0.5138, 0.1605, 0.1226], ["Mo", 0.0139, 0.8277, 0.0575], ["S", 0.6811, 0.4938, 0.9914], ["S", 0.68, 0.4948, 0.1232], ["Mo", 0.0132, 0.3262, 0.0574], ["S", 0.6807, 0.9944, 0.9894], ["S", 0.6817, 0.9929, 0.121], ["O", 0.5465, 0.019, 0.505], ["Zr", 0.9053, 0.8472, 0.7934], ["O", 0.5336, 0.8069, 0.2751], ["Zr", 0.5824, 0.0849, 0.4216], ["O", 0.0107, 0.9496, 0.269], ["Zr", 0.434, 0.9479, 0.8013], ["Zr", 0.6914, 0.9683, 0.6731], ["O", 0.8801, 0.4336, 0.4316], ["O", 0.2536, 0.2193, 0.4471], ["O", 0.9149, 0.7894, 0.6065], ["Zr", 0.8961, 0.8234, 0.5133], ["O", 0.2865, 0.7104, 0.3415], ["O", 0.9424, 0.9353, 0.4261], ["O", 0.9664, 0.5989, 0.6468], ["O", 0.3305, 0.461, 0.3252], ["O", 0.896, 0.2214, 0.8773], ["O", 0.7852, 0.1755, 0.5598], ["Zr", 0.3027, 0.916, 0.5161], ["Zr", 0.2456, 0.5835, 0.488], ["O", 0.1151, 0.5685, 0.884], ["Zr", 0.7554, 0.4772, 0.4781], ["O", 0.2209, 0.0065, 0.6442], ["O", 0.4296, 0.632, 0.5302], ["Ti", 0.8154, 0.5872, 0.6025], ["O", 0.5502, 0.8764, 0.8416], ["O", 0.6322, 0.7524, 0.6706], ["Ti", 0.3336, 0.6777, 0.7191], ["Zr", 0.0509, 0.3839, 0.84], ["Zr", 0.0511, 0.825, 0.6754], ["Zr", 0.3485, 0.3641, 0.8189], ["Zr", 0.4423, 0.6591, 0.3471], ["O", 0.5896, 0.8966, 0.3868], ["O", 0.0484, 0.2132, 0.2445], ["Zr", 0.7794, 0.0461, 0.8328], ["O", 0.1508, 0.1317, 0.3548], ["Ti", 0.2813, 0.1963, 0.6298], ["O", 0.4936, 0.532, 0.8632], ["O", 0.139, 0.8765, 0.3715], ["O", 0.9772, 0.3675, 0.6389], ["O", 0.024, 0.7603, 0.7595], ["O", 0.1697, 0.215, 0.5804], ["O", 0.2214, 0.3854, 0.8838], ["O", 0.9141, 0.2499, 0.7608], ["O", 0.6899, 0.836, 0.4753], ["Ti", 0.1322, 0.0067, 0.4181], ["Zr", 0.026, 0.1506, 0.7334], ["Ti", 0.5846, 0.5753, 0.7051], ["Zr", 0.2117, 0.34, 0.3882], ["O", 0.6371, 0.1252, 0.8179], ["O", 0.4106, 0.9668, 0.5927], ["O", 0.6459, 0.702, 0.3637], ["O", 0.5265, 0.4364, 0.4794], ["Ti", 0.9009, 0.2863, 0.408], ["O", 0.4913, 0.3928, 0.7488], ["O", 0.6666, 0.6528, 0.5559], ["O", 0.3571, 0.0447, 0.4379], ["Ti", 0.4207, 0.2371, 0.4728], ["O", 0.3996, 0.1582, 0.5401], ["O", 0.3374, 0.1942, 0.8454], ["Zr", 0.923, 0.4113, 0.718], ["Ti", 0.5146, 0.6671, 0.6055], ["Zr", 0.5798, 0.71, 0.8247], ["O", 0.0148, 0.2619, 0.3539], ["O", 0.7116, 0.6848, 0.769], ["O", 0.7184, 0.3364, 0.7344], ["O", 0.7949, 0.1301, 0.4515], ["O", 0.757, 0.9683, 0.7521], ["Ti", 0.7451, 0.8678, 0.3944], ["Ti", 0.3847, 0.9715, 0.6677], ["Zr", 0.1129, 0.7081, 0.8327], ["O", 0.1146, 0.9186, 0.4961], ["O", 0.9839, 0.0583, 0.8114], ["O", 0.9003, 0.0189, 0.5394], ["O", 0.6322, 0.8899, 0.5871], ["Ti", 0.0057, 0.0936, 0.3034], ["O", 0.1094, 0.4068, 0.4415], ["O", 0.228, 0.795, 0.6749], ["O", 0.9929, 0.5092, 0.7915], ["O", 0.2044, 0.7122, 0.5465], ["O", 0.6028, 0.2688, 0.4497], ["O", 0.1567, 0.536, 0.7044], ["O", 0.4409, 0.6106, 0.7544], ["O", 0.4807, 0.2391, 0.6414], ["Ti", 0.5732, 0.6232, 0.4856], ["O", 0.4614, 0.0045, 0.3445], ["O", 0.7348, 0.1959, 0.3591], ["O", 0.3882, 0.5696, 0.4284], ["O", 0.3574, 0.672, 0.6352], ["O", 0.1349, 0.4467, 0.5538], ["O", 0.711, 0.3959, 0.5622], ["Zr", 0.6449, 0.0202, 0.3044], ["O", 0.6201, 0.1086, 0.6558], ["O", 0.9036, 0.1057, 0.656], ["O", 0.2758, 0.9146, 0.8489], ["O", 0.2162, 0.2241, 0.693], ["O", 0.4772, 0.886, 0.7138], ["Ti", 0.2944, 0.8562, 0.3761], ["O", 0.3014, 0.786, 0.4491], ["O", 0.7058, 0.5365, 0.6678], ["Ti", 0.723, 0.9948, 0.525], ["O", 0.6828, 0.1216, 0.2349], ["O", 0.9057, 0.634, 0.5285], ["O", 0.769, 0.855, 0.8577], ["O", 0.1692, 0.3332, 0.783], ["O", 0.966, 0.7667, 0.8637], ["O", 0.8148, 0.9931, 0.3281], ["O", 0.4221, 0.0871, 0.739], ["O", 0.4617, 0.5034, 0.6413], ["O", 0.7609, 0.6601, 0.455], ["Zr", 0.1421, 0.5776, 0.6177], ["Zr", 0.5985, 0.176, 0.5784], ["O", 0.2856, 0.7333, 0.7855], ["Zr", 0.9913, 0.2273, 0.5849], ["O", 0.9869, 0.9462, 0.7152], ["Ti", 0.5409, 0.2719, 0.7157], ["H", 0.0447, 0.8923, 0.2858], ["H", 0.064, 0.3057, 0.2525], ["H", 0.5129, 0.7825, 0.2357], ["H", 0.7149, 0.1846, 0.2031], ["H", 0.6773, 0.2162, 0.7996], ["H", 0.9367, 0.7776, 0.9009], ["H", 0.299, 0.094, 0.8517], ["H", 0.2722, 0.4576, 0.9113]]}, "structure_after_r2scan": {"lattice_angstrom": [[11.0, 0.0, 0.0], [-5.5, 9.526, 0.0], [0.0, 0.0, 23.613]], "sites_fractional": [["Mo", 0.2638, 0.7207, 0.0564], ["S", 0.93, 0.3868, 0.9895], ["S", 0.9303, 0.3855, 0.1215], ["Mo", 0.4301, 0.053, 0.0558], ["S", 0.0977, 0.7212, 0.9902], ["S", 0.0966, 0.7195, 0.1225], ["Mo", 0.2637, 0.2195, 0.0555], ["S", 0.9309, 0.8856, 0.99], ["S", 0.9302, 0.8869, 0.1222], ["Mo", 0.4305, 0.5526, 0.0563], ["S", 0.0962, 0.218, 0.9893], ["S", 0.0975, 0.2197, 0.121], ["Mo", 0.596, 0.8857, 0.0561], ["S", 0.2654, 0.5557, 0.9909], ["S", 0.2629, 0.5523, 0.1222], ["Mo", 0.5971, 0.387, 0.0551], ["S", 0.2632, 0.0524, 0.9895], ["S", 0.2642, 0.0538, 0.1222], ["Mo", 0.7637, 0.7195, 0.0559], ["S", 0.4296, 0.3862, 0.9894], ["S", 0.4305, 0.3856, 0.1219], ["Mo", 0.9304, 0.0528, 0.0554], ["S", 0.5962, 0.719, 0.99], ["S", 0.597, 0.7195, 0.1224], ["Mo", 0.7638, 0.2195, 0.0551], ["S", 0.4299, 0.8863, 0.9897], ["S", 0.4301, 0.8868, 0.1225], ["Mo", 0.9306, 0.5532, 0.0558], ["S", 0.5965, 0.2193, 0.989], ["S", 0.5976, 0.2212, 0.1208], ["Mo", 0.0973, 0.8867, 0.0565], ["S", 0.7645, 0.5537, 0.9892], ["S", 0.7634, 0.5526, 0.1218], ["Mo", 0.0969, 0.3858, 0.0553], ["S", 0.7617, 0.0506, 0.9895], ["S", 0.7646, 0.0528, 0.1211], ["O", 0.5228, 0.0031, 0.5059], ["Zr", 0.8862, 0.8368, 0.7932], ["O", 0.503, 0.7822, 0.2761], ["Zr", 0.5549, 0.0654, 0.4222], ["O", 0.9766, 0.9152, 0.2754], ["Zr", 0.4158, 0.9356, 0.8021], ["Zr", 0.6699, 0.9518, 0.6742], ["O", 0.8521, 0.4129, 0.4317], ["O", 0.2266, 0.1985, 0.4471], ["O", 0.8911, 0.7701, 0.6071], ["Zr", 0.8697, 0.8046, 0.5144], ["O", 0.2565, 0.6863, 0.3441], ["O", 0.9149, 0.9135, 0.427], ["O", 0.9425, 0.5798, 0.6479], ["O", 0.301, 0.439, 0.3261], ["O", 0.8817, 0.2117, 0.8778], ["O", 0.7631, 0.1588, 0.5601], ["Zr", 0.2764, 0.8979, 0.5176], ["Zr", 0.2192, 0.5638, 0.4885], ["O", 0.0981, 0.5588, 0.8839], ["Zr", 0.7293, 0.4586, 0.4783], ["O", 0.1978, 0.9901, 0.6438], ["O", 0.4033, 0.6126, 0.531], ["Ti", 0.793, 0.5687, 0.6033], ["O", 0.5333, 0.8678, 0.8433], ["O", 0.6117, 0.7377, 0.6704], ["Ti", 0.3121, 0.6628, 0.7202], ["Zr", 0.034, 0.3744, 0.84], ["Zr", 0.0292, 0.8095, 0.676], ["Zr", 0.3318, 0.3575, 0.8191], ["Zr", 0.4132, 0.6364, 0.3473], ["O", 0.5623, 0.8765, 0.3879], ["O", 0.9942, 0.1691, 0.2423], ["Zr", 0.7629, 0.038, 0.8331], ["O", 0.122, 0.1098, 0.3552], ["Ti", 0.2585, 0.1787, 0.6286], ["O", 0.4787, 0.5246, 0.8629], ["O", 0.1122, 0.8557, 0.3731], ["O", 0.9598, 0.3511, 0.6409], ["O", 0.0024, 0.7457, 0.7592], ["O", 0.1462, 0.1971, 0.579], ["O", 0.2072, 0.3829, 0.883], ["O", 0.8943, 0.2363, 0.7612], ["O", 0.6623, 0.8174, 0.476], ["Ti", 0.1059, 0.9872, 0.4187], ["Zr", 0.009, 0.1399, 0.7331], ["Ti", 0.5651, 0.5621, 0.7059], ["Zr", 0.1816, 0.3163, 0.3883], ["O", 0.62, 0.1142, 0.8159], ["O", 0.3866, 0.9489, 0.593], ["O", 0.616, 0.6795, 0.365], ["O", 0.5001, 0.417, 0.4806], ["Ti", 0.8728, 0.2653, 0.4073], ["O", 0.4719, 0.3807, 0.749], ["O", 0.6406, 0.6363, 0.5562], ["O", 0.3302, 0.0253, 0.4385], ["Ti", 0.3941, 0.2176, 0.4732], ["O", 0.3722, 0.1384, 0.5404], ["O", 0.3182, 0.1858, 0.8446], ["Zr", 0.9015, 0.3987, 0.719], ["Ti", 0.492, 0.651, 0.6056], ["Zr", 0.5631, 0.7023, 0.8251], ["O", 0.9851, 0.237, 0.3535], ["O", 0.6923, 0.6726, 0.7685], ["O", 0.6947, 0.3183, 0.7345], ["O", 0.7696, 0.1111, 0.4515], ["O", 0.7338, 0.9491, 0.7529], ["Ti", 0.7168, 0.8453, 0.3957], ["Ti", 0.3637, 0.9564, 0.6683], ["Zr", 0.0933, 0.6972, 0.8331], ["O", 0.0886, 0.9002, 0.4971], ["O", 0.9649, 0.0482, 0.8105], ["O", 0.8747, 0.9985, 0.54], ["O", 0.6074, 0.8737, 0.5875], ["Ti", 0.9719, 0.0646, 0.3043], ["O", 0.0814, 0.3859, 0.441], ["O", 0.2062, 0.7799, 0.6758], ["O", 0.971, 0.4968, 0.7919], ["O", 0.1785, 0.6934, 0.547], ["O", 0.5755, 0.2493, 0.4503], ["O", 0.1342, 0.5224, 0.706], ["O", 0.42, 0.5956, 0.7554], ["O", 0.4579, 0.2212, 0.6409], ["Ti", 0.5449, 0.6031, 0.4857], ["O", 0.4334, 0.9822, 0.3458], ["O", 0.705, 0.1737, 0.3593], ["O", 0.3626, 0.55, 0.4294], ["O", 0.3348, 0.6558, 0.6362], ["O", 0.1113, 0.4292, 0.5542], ["O", 0.6871, 0.3775, 0.5622], ["Zr", 0.6132, 0.9957, 0.3051], ["O", 0.5971, 0.0908, 0.6551], ["O", 0.8813, 0.0892, 0.6566], ["O", 0.2573, 0.904, 0.8485], ["O", 0.198, 0.2108, 0.692], ["O", 0.4559, 0.8705, 0.7141], ["Ti", 0.2669, 0.8346, 0.3777], ["O", 0.2788, 0.7694, 0.4506], ["O", 0.6818, 0.5165, 0.668], ["Ti", 0.6988, 0.9769, 0.5257], ["O", 0.641, 0.0929, 0.2354], ["O", 0.8795, 0.6157, 0.5285], ["O", 0.753, 0.8453, 0.8573], ["O", 0.1511, 0.3212, 0.7824], ["O", 0.9503, 0.7604, 0.8636], ["O", 0.7829, 0.9682, 0.3291], ["O", 0.4005, 0.0719, 0.7384], ["O", 0.4404, 0.489, 0.6423], ["O", 0.7323, 0.6407, 0.4556], ["Zr", 0.1209, 0.5607, 0.6189], ["Zr", 0.5745, 0.1578, 0.5784], ["O", 0.2666, 0.7205, 0.7866], ["Zr", 0.9685, 0.211, 0.5856], ["O", 0.9691, 0.9348, 0.715], ["Ti", 0.5181, 0.2583, 0.7156], ["H", 0.0112, 0.8602, 0.2939], ["H", 0.0072, 0.262, 0.2466], ["H", 0.4919, 0.7593, 0.2363], ["H", 0.6557, 0.1545, 0.2041], ["H", 0.6595, 0.2026, 0.7954], ["H", 0.9315, 0.7865, 0.9003], ["H", 0.2803, 0.0858, 0.8517], ["H", 0.2542, 0.4563, 0.911]]}, "definitions": "The barrier for holes is the channel's valence edge less the insulator's, and that for electrons is the insulator's conduction edge less the channel's. By our own rule, the glass's valence edge passes over one filled level for every 20 anions, which in oxides usually puts it 0.2 to 0.7 eV under the highest, and with nitrogen can put it further. Its conduction edge passes over up to as many empty levels that are spread over fewer than ten atoms.", "run_times": ["r²SCAN and HSE06 on the channel in our DFT code, 2 runs (3 to 12 atoms): 8 to 30 s each on 16 vCPUs (AMD EPYC, Intel Xeon).", "melt, quench and vibrations of the glass with PET-MAD, 6 runs (105 atoms): 2,204 to 2,506 s each on 4 vCPUs (AMD EPYC).", "r²SCAN relaxation of the glass in our DFT code, 6 runs (105 atoms): 229 to 558 s each on 16 vCPUs (AMD EPYC).", "levels of the glass in our DFT code, once with HSE06 and twice with dielectric-dependent PBE0, 6 runs (105 atoms): 241 to 384 s each on 16 vCPUs (AMD EPYC).", "melt and quench of the film with PET-MAD, 16 runs (123 atoms): 2,010 to 2,421 s each on 4 vCPUs (AMD EPYC).", "relaxation of the sheet on the film with PET-MAD and D3, 16 runs (159 atoms): 351 to 677 s each on 4 vCPUs (AMD EPYC, Intel Xeon).", "r²SCAN+rVV10 relaxation of the stack in our DFT code, 16 runs (159 atoms): 66 to 162 s each on 16 vCPUs (AMD EPYC, Intel Xeon)."]}